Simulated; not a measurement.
{"material": "amorphous B₇₃Si₂₇ at 2.419 g/cm³", "family": "covalent amorphous films", "design": {"base": "B", "second": "Si", "second_percent": 27, "third": null, "third_percent": 0, "fourth": null, "fourth_percent": 0, "packing": 101}, "nominal_atomic_percent": {"B": 73.0, "Si": 27.0}, "method": "One cell of this glass, which learned potentials quenched from the melt and DFT then relaxed. One cell's values scatter about the glass's. Springs hindered gas molecules from forming while it was hot, and where there is Si they also hinder any O from bonding to C or H. The density is an input. So fast a quench leaves far more dangling bonds than a real film has, and the composition may really crystallise or unmix. VASP then calculated the cells in r²SCAN+rVV10 at one k-point, without spin. A cell counts as relaxed if no force is over 0.15 eV/Å. A learned potential proposes how the ions follow a strain or a field, and directions in which it slides are pinned. That can leave one cell's modulus a fifth too high. The moduli are Voigt's averages, an upper bound. Neighbours are counted within 0.4 Å of the sum of their covalent radii but not across four-membered rings, and their means are over the atoms other than hydrogen. The mean bond length averages each kind of bond's median, and leaves out bonds to hydrogen. The formation energy is from the elements' crystals and molecules, whose runs had their own cutoff and k-meshes, with no correction. The electrons' responses are plain r²SCAN's. The spectrum is of independent electrons on a finer mesh, with the empty bands raised by HSE06's shift. The index is at 633 nm, from ε∞ in a finite field, with that spectrum's dispersion. A defect's absorption can pull a cell's index below √ε∞.", "check_against_measurements": {"summary": "Against measurements on deposited films, at their measured densities, this method's mean error, and its root-mean-square error in a change, were: Young's modulus 15% high and 31% (9 cases, and 4 with no value); index 31% high and 76% (10 cases, and 7 with no value); dielectric constant κ 4% low and 23% (13 cases, and 1 with no value). Over amorphous materials of all sorts, they were 1% high and 2% for 50 bond lengths, and 1% high and 13% for 53 coordination numbers. The index did no better than predicting no change. No formation energy or thermal conductivity was compared.", "properties": {"Young's modulus": {"bar": "missed, with an error in a change of 31%, against a bar of 22% and 143% for predicting no change", "least_change_taken_as_resolved": "37%"}, "dielectric constant κ": {"bar": "missed, with an error in a change of 23%, against a bar of 15% and 40% for predicting no change", "least_change_taken_as_resolved": "27%"}, "mean bond length": {"bar": "missed, with an error in a change of 2.7% among films, against a bar of 2% and 22% for predicting no change", "least_change_taken_as_resolved": "4%"}, "mean coordination number": {"bar": "missed, with an error in a change of 13% (15% among films), against a bar of 10% and 69% for predicting no change", "least_change_taken_as_resolved": "17%"}}, "failed": {"refractive index": "an error in a change of 76%, against a bar of 3.5% and 18% for predicting no change"}}, "atoms_in_the_cell": {"B": 74, "Si": 27}, "density_g_per_cm3": 2.419, "youngs_modulus_gpa": 229.673, "mean_coordination": 5.347, "mean_bond_length_angstrom": 1.922, "formation_energy_ev_per_atom": 0.276, "pressure_gpa": -5.381, "bulk_modulus_gpa": 130.733, "shear_modulus_gpa": 95.126, "hse06_gap_between_levels_at_gamma_ev": 0.277, "failures": ["It gave no response to a field. The electrons didn't reach self-consistency."], "structure_from_the_learned_potential": {"cubic_cell_side_angstrom": 10.227, "positions_angstrom": {"B": [[7.308, 0.515, 9.621], [7.047, 4.449, 0.599], [6.876, 5.534, 9.241], [10.096, 9.68, 4.453], [9.16, 9.37, 7.404], [0.767, 5.176, 7.707], [1.212, 2.675, 6.083], [2.265, 6.82, 3.489], [1.64, 9.501, 8.502], [7.029, 4.476, 5.842], [10.071, 7.999, 4.463], [8.251, 1.777, 9.019], [7.51, 0.261, 1.228], [3.523, 7.81, 2.805], [5.9, 0.401, 0.611], [8.846, 2.044, 6.003], [6.355, 4.4, 2.368], [0.073, 3.14, 0.969], [1.171, 7.928, 8.42], [7.623, 5.596, 2.028], [7.951, 1.612, 2.176], [8.934, 0.078, 8.994], [3.783, 0.518, 7.234], [3.489, 9.459, 3.506], [1.535, 3.388, 1.614], [5.28, 4.07, 1.063], [6.524, 9.66, 5.504], [5.827, 7.965, 5.685], [0.18, 6.564, 8.64], [6.197, 6.033, 2.981], [1.649, 4.228, 6.604], [1.232, 7.073, 4.857], [2.976, 9.16, 1.794], [6.142, 8.96, 7.048], [5.251, 6.399, 9.311], [5.258, 7.466, 0.478], [2.269, 0.25, 2.706], [7.793, 6.107, 0.401], [7.641, 3.117, 6.622], [4.894, 6.893, 2.113], [8.92, 2.772, 7.751], [0.22, 7.9, 1.504], [1.952, 6.343, 8.671], [3.32, 9.822, 8.653], [4.735, 5.128, 2.413], [0.647, 4.804, 1.225], [0.044, 1.831, 7.106], [2.789, 8.199, 4.741], [6.807, 7.206, 1.568], [5.411, 4.695, 9.696], [1.976, 7.578, 1.824], [0.675, 8.972, 7.092], [1.156, 9.466, 1.591], [0.225, 0.274, 7.828], [1.096, 8.745, 5.45], [9.743, 4.657, 4.549], [8.226, 3.384, 4.982], [0.588, 0.164, 3.062], [4.383, 9.164, 7.316], [6.362, 0.771, 2.335], [9.98, 2.93, 4.678], [6.774, 7.249, 9.799], [5.523, 0.274, 6.812], [9.574, 6.102, 7.151], [4.078, 7.954, 5.965], [0.557, 3.351, 7.833], [9.723, 7.76, 7.612], [0.624, 5.614, 5.8], [1.945, 10.02, 4.459], [1.143, 4.081, 4.938], [2.534, 5.41, 7.32], [4.368, 5.727, 0.672], [9.856, 8.799, 2.907], [0.53, 7.144, 3.084]], "Si": [[9.859, 1.919, 2.854], [3.411, 1.676, 9.142], [6.697, 6.343, 4.913], [8.971, 6.574, 5.228], [7.442, 8.786, 8.569], [9.615, 5.464, 2.727], [0.495, 0.024, 10.005], [7.99, 4.938, 7.627], [1.19, 2.359, 9.593], [9.758, 6.408, 0.269], [4.325, 9.306, 0.254], [4.75, 3.384, 8.312], [3.813, 7.095, 7.956], [2.325, 5.97, 0.478], [6.966, 2.823, 3.422], [4.363, 2.351, 4.406], [8.044, 8.789, 1.999], [8.326, 2.822, 0.525], [5.078, 4.009, 6.006], [2.936, 4.913, 3.698], [3.734, 5.946, 5.807], [5.347, 0.072, 3.986], [2.967, 2.153, 2.39], [4.753, 2.088, 0.904], [8.489, 0.029, 5.64], [2.64, 1.267, 5.734], [6.421, 1.835, 7.813]]}}, "structure_relaxed_by_dft": {"cubic_cell_side_angstrom": 10.227, "positions_angstrom": {"B": [[7.487, 0.339, 9.857], [6.998, 4.49, 0.531], [6.847, 5.572, 9.212], [10.103, 9.683, 4.492], [9.138, 9.361, 7.382], [0.844, 5.104, 7.8], [1.146, 2.693, 6.108], [2.254, 6.801, 3.467], [1.632, 9.51, 8.505], [7.119, 4.648, 5.799], [10.106, 8.009, 4.454], [7.925, 1.756, 8.928], [7.576, 0.218, 1.393], [3.561, 7.834, 2.846], [5.981, 0.36, 0.697], [8.771, 2.067, 6.009], [6.362, 4.431, 2.361], [10.14, 3.254, 0.83], [1.232, 7.914, 8.369], [7.645, 5.621, 2.014], [8.053, 1.688, 2.075], [8.898, 0.043, 8.95], [3.709, 0.476, 7.203], [3.492, 9.459, 3.498], [1.376, 3.214, 1.499], [5.278, 4.102, 1.043], [6.472, 9.647, 5.461], [5.849, 8.002, 5.707], [0.236, 6.545, 8.619], [6.212, 6.031, 2.998], [1.665, 4.303, 6.556], [1.256, 7.08, 4.869], [2.962, 9.141, 1.791], [6.145, 9.011, 7.099], [5.283, 6.451, 9.277], [5.289, 7.493, 0.496], [2.268, 0.218, 2.729], [7.803, 6.097, 0.382], [7.573, 3.244, 6.516], [4.922, 6.923, 2.108], [8.794, 2.829, 7.782], [0.177, 7.846, 1.508], [2.013, 6.314, 8.713], [3.338, 9.831, 8.669], [4.774, 5.141, 2.448], [0.656, 4.819, 1.221], [10.164, 1.873, 7.202], [2.796, 8.161, 4.71], [6.827, 7.186, 1.572], [5.341, 4.737, 9.692], [1.985, 7.58, 1.82], [0.673, 9.001, 7.069], [1.155, 9.405, 1.627], [0.193, 0.271, 7.846], [1.138, 8.745, 5.437], [9.741, 4.674, 4.556], [8.295, 3.45, 4.921], [0.593, 0.145, 3.076], [4.41, 9.145, 7.295], [6.385, 0.937, 2.358], [10.03, 2.924, 4.7], [6.792, 7.237, 9.751], [5.441, 0.261, 6.702], [9.603, 6.081, 7.17], [4.049, 7.851, 5.982], [0.508, 3.351, 7.931], [9.788, 7.743, 7.565], [0.633, 5.603, 5.764], [1.951, 10.021, 4.45], [1.112, 4.087, 4.963], [2.773, 5.085, 7.589], [4.361, 5.747, 0.711], [9.901, 8.802, 2.927], [0.563, 7.157, 3.104]], "Si": [[9.943, 1.92, 2.864], [3.49, 1.654, 9.145], [6.748, 6.419, 4.906], [9.027, 6.568, 5.274], [7.469, 8.747, 8.548], [9.612, 5.499, 2.711], [0.496, 10.219, 9.999], [8.016, 4.929, 7.666], [1.221, 2.287, 9.679], [9.777, 6.324, 0.243], [4.34, 9.298, 0.259], [4.301, 3.729, 8.251], [3.801, 7.073, 7.939], [2.324, 6.004, 0.508], [7.164, 2.92, 3.31], [4.188, 2.329, 4.482], [8.07, 8.705, 2.071], [8.188, 2.87, 0.394], [5.291, 3.78, 6.012], [3.014, 4.899, 3.698], [3.779, 5.798, 5.903], [5.285, 0.196, 3.985], [2.908, 2.116, 2.315], [4.779, 2.116, 0.93], [8.469, 0.038, 5.646], [2.532, 1.276, 5.765], [6.352, 1.841, 7.588]]}}, "run_times": ["melt and quenches on learned NEPs in LAMMPS, and an anneal on PET-MAD-S 1.6, 6 runs (99 to 101 atoms): 4,695 to 5,380 s each on 4 vCPUs (AMD EPYC).", "r²SCAN+rVV10 relaxation in VASP, 6 runs (99 to 101 atoms): 274 to 701 s each on 16 vCPUs (AMD EPYC, Intel Xeon).", "r²SCAN response to a field in VASP, with no result, 3 runs: 3,795 to 5,031 s each on 16 vCPUs (AMD EPYC, Intel Xeon).", "r²SCAN+rVV10 elastic constants in VASP, 6 runs (99 to 101 atoms): 575 to 863 s each on 16 vCPUs (AMD EPYC, Intel Xeon).", "HSE06 levels in VASP, 4 runs (99 to 101 atoms): 40 to 62 s each on 16 vCPUs (AMD EPYC, Intel Xeon).", "r²SCAN optical spectrum in VASP, 4 runs (99 to 101 atoms): 208 to 268 s each on 16 vCPUs (AMD EPYC, Intel Xeon).", "r²SCAN response to a field in VASP (101 atoms): 1,155 s on 16 vCPUs (AMD EPYC).", "r²SCAN+rVV10 force constants in VASP (101 atoms): 373 s on 16 vCPUs (Intel Xeon)."]}